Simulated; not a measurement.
{"formula": "Li4RhH5", "space_group": "I4/mmm", "property": "Seebeck coefficient against doping and temperature", "of": {"carriers": "holes"}, "method": {"name": "Boltzmann equation at a constant relaxation time, on r²SCAN's bands with spin–orbit coupling", "program": "The DFT code and BoltzTraP2 26.3.1", "known_error": "In our tests on six undoped semimetals at 300 K, it had the wrong sign in four, and missed the measured coefficients by 9 to 177 μV/K. In later tests with the DFT code on ScAs and WSi₂, whose bands overlap by over 1 eV, it had the right signs, and missed their small coefficients by up to 7 μV/K. Our only test on a doped crystal whose bands overlap by over 0.1 eV in r²SCAN was Cu₃SbSe₄, which is really a semiconductor, and there it missed measured coefficients by up to 340 μV/K."}, "notes": ["Each mass is that of one parabolic band with as many holes and the same conductivity or Seebeck coefficient. Those are of the holes alone, and count the undoped crystal's own among them.", "The values without an axis are for grains of all orientations side by side.", "While one sign of carrier conducts, the coefficient depends on how the relaxation time changes with energy, and not on its length. The second set of values has scattering in proportion to the density of states, which in doped crystals missed measurements by more, nearly always falling short, and sometimes had the wrong sign. Among undoped semimetals it had the measured sign in CoSi, NbP, NbAs, TaAs and ScAs, but on r²SCAN's bands not in Fe₂VAl.", "Doping only moves the Fermi level in the static crystal's bands, which is crude at 10²¹ per cm³. Phonon drag and polarons are left out, and whether the crystal can be so doped or so heated isn't calculated.", "The remaining notes are on the crystal's structure and ground state.", "Another structure of this formula, one from Alexandria in space group I4/m, lies 56 meV per atom below the crystal.", "A real form can lie above another if it is made at high pressure or temperature. DFT can also misrank two forms, as r²SCAN puts rutile above anatase, and hcp Co above bcc."], "caution": "Some of these results are doubtful; see the notes after them.", "structure": {"cell": {"a": 6.497, "c": 3.911}, "sites": [["Li", "8i", 0.2894, 0, 0], ["Rh", "2b", 0, 0, 0.5], ["H", "2a", 0, 0, 0], ["H", "8j", 0.2311, 0.5, 0]], "relaxed_in": "r²SCAN", "starting_structure": "a calculated one from the Materials Project"}, "values": {"net_doping_per_cm3": [1e+18, 1e+19, 1e+20, 1e+21], "seebeck_coefficient_microvolt_per_K": {"300 K": [-1, -1, -1, -1], "600 K": [-1, -2, -2, -2], "900 K": [-2, -2, -2, -3]}, "seebeck_coefficient_with_scattering_by_density_of_states_microvolt_per_K": {"300 K": [6, 6, 6, 4], "600 K": [10, 10, 10, 8], "900 K": [12, 12, 12, 10]}, "seebeck_coefficient_by_axis_microvolt_per_K": {"a": {"300 K": [-3, -3, -3, -4], "600 K": [-7, -7, -7, -8], "900 K": [-10, -10, -10, -12]}, "c": {"300 K": [3, 3, 3, 3], "600 K": [5, 5, 5, 5], "900 K": [8, 8, 8, 8]}}, "conductivity_over_relaxation_time_1e18_per_ohm_m_s": {"300 K": [370, 370, 370, 370], "600 K": [370, 370, 370, 370], "900 K": [370, 370, 370, 370]}, "conductivity_over_relaxation_time_by_axis_1e18_per_ohm_m_s": {"a": {"300 K": [320, 320, 320, 310], "600 K": [320, 320, 310, 310], "900 K": [310, 310, 310, 300]}, "c": {"300 K": [480, 480, 480, 490], "600 K": [480, 480, 480, 490], "900 K": [480, 480, 480, 490]}}, "undoped_seebeck_coefficient_microvolt_per_K": {"300 K": -1, "600 K": -1, "900 K": -2}, "undoped_seebeck_coefficient_with_scattering_by_density_of_states_microvolt_per_K": {"300 K": 6, "600 K": 10, "900 K": 12}, "undoped_seebeck_coefficient_by_axis_microvolt_per_K": {"a": {"300 K": -3, "600 K": -7, "900 K": -10}, "c": {"300 K": 3, "600 K": 5, "900 K": 8}}, "undoped_conductivity_over_relaxation_time_1e18_per_ohm_m_s": {"300 K": 370, "600 K": 370, "900 K": 370}, "undoped_conductivity_over_relaxation_time_by_axis_1e18_per_ohm_m_s": {"a": {"300 K": 320, "600 K": 320, "900 K": 310}, "c": {"300 K": 480, "600 K": 480, "900 K": 480}}, "undoped_carriers_of_each_sign_per_cm3": {"300 K": 4.2e+21, "600 K": 4.2e+21, "900 K": 4.3e+21}, "fermi_level_below_the_valence_band_top_eV": {"300 K": [0.86, 0.86, 0.87, 0.92], "600 K": [0.87, 0.87, 0.87, 0.93], "900 K": [0.87, 0.87, 0.88, 0.93]}, "conductivity_mass_in_electron_masses": {"300 K": [0.64, 0.64, 0.65, 0.68], "600 K": [0.65, 0.65, 0.65, 0.69], "900 K": [0.66, 0.66, 0.67, 0.7]}, "seebeck_mass_in_electron_masses": {"300 K": [0.67, 0.67, 0.65, 0.57], "600 K": [0.66, 0.66, 0.65, 0.57], "900 K": [0.67, 0.67, 0.66, 0.59]}, "overlap_of_these_bands_eV": 2.04}, "ground_state": {"method": "r²SCAN", "program": "dft", "energy_above_hull_meV_per_atom": 79, "magnetic_order": "none"}, "notes_on_the_results": {"notes": ["The undoped crystal's own electrons and holes change the coefficient by 10 μV/K or more up to 10²¹ per cm³ at 300 K, up to 10²¹ at 600 K and up to 10²¹ at 900 K, and the second set's often at heavier doping and lower temperature too. Those values, of which some even have their sign reversed, hang on the overlap, and on giving electrons and holes the same relaxation time. r²SCAN can close a real gap.", "The bands have an overlap of 2.04 eV, against an overlap of 1.88 eV without spin–orbit coupling. A narrow gap or an overlap can change much with the method, and these results with it.", "Within 0.3 eV of their top, the valence bands have maxima at a point near k = (0.5, 0.49, 0.14) (4 valleys). Here k is in the reciprocal axes of the conventional cell. Valleys with a barrier of under 15 meV between them count as one.", "BoltzTraP2 interpolated the bands from 829 k-points that symmetry leaves distinct, and misses further points in and around the overlap by about 2 meV.", "If the real crystal has a gap, even HSE06 may leave it too narrow or closed, since the structure was relaxed without one, which can move the bonds that set it.", "The undoped values hang on the overlap, and the coefficient above all on the assumption that electrons and holes have the same relaxation time. At 300, 600 and 900 K the two sets disagree even in its sign, so the bands alone don't settle it.", "No doping that was calculated gives the coefficient the carriers' own sign, so they have no power factor.", "The remaining notes are on the crystal's structure and ground state.", "The crystal's relaxation began in space group Cmcm with 20 atoms in the primitive cell, and ended within 0.03 Å of the higher symmetry of space group I4/mmm."]}, "run_times": {"this_property": ["r²SCAN+SOC single point with band energies, 4 runs (10 atoms, 768 k-points): from 6 s (bands at 60 k-points) to 11 s (bands at 263 k-points) on 16 vCPUs (AMD EPYC), summing to 39 s.", "BoltzTraP2, band interpolation and Boltzmann transport (10 atoms, 3 bands, 829 irreducible k-points): 48 s on 4 vCPUs (AMD EPYC).", "BoltzTraP2, band interpolation and search for valleys (10 atoms, 3 bands, 829 irreducible k-points): 43 s on 4 vCPUs (AMD EPYC).", "Together these used 16 vCPU-minutes."]}}